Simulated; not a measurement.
{"material": "amorphous In₈₁Ga₁₉ oxide", "nominal_atomic_percent": {"Ga": 7.6, "In": 32.4, "O": 60.0}, "how_its_cells_were_made": "The learned potential PET-MAD-S 1.6 cooled 6 melts of about 100 atoms (starting temperature 3300 to 4000 K) at 73 to 220 K/ps, with its pressure corrected to DFT's, to 45% of their starting temperature, and then to 300 K in a few ps. VASP, in r²SCAN+rVV10 without spin, then relaxed each glass's atoms and volume at 0 K. Springs kept the hot anions from pairing. So fast a quench leaves more disorder than a real glass has, and the composition may really crystallise or unmix.", "cell": "Number 3 of 6. One cell's values scatter about the glass's.", "atoms_in_the_cell": {"Ga": 8, "In": 32, "O": 60}, "structure": {"method": "A learned potential's quench, last relaxed in r²SCAN+rVV10 by our DFT code.", "cubic_cell_side_angstrom": 10.84, "positions_angstrom": {"Ga": [[6.23, 9.79, 5.92], [1.96, 5.71, 0.0], [0.7, 8.72, 4.97], [3.76, 7.37, 5.84], [9.98, 6.31, 8.41], [10.1, 5.33, 1.5], [7.26, 6.2, 0.36], [4.66, 5.05, 1.91]], "In": [[0.44, 8.39, 0.45], [0.74, 0.15, 2.73], [6.8, 2.27, 5.78], [1.75, 7.79, 8.32], [9.29, 5.99, 5.04], [8.81, 8.34, 2.81], [3.43, 9.92, 3.89], [7.03, 9.09, 10.78], [6.3, 0.32, 2.77], [5.02, 1.51, 10.76], [2.23, 2.96, 1.45], [9.19, 0.69, 0.59], [5.88, 7.78, 3.31], [6.93, 7.03, 7.79], [1.95, 6.25, 3.48], [4.17, 2.22, 7.6], [3.55, 2.49, 4.34], [7.58, 3.46, 2.36], [9.89, 9.5, 8.05], [10.62, 3.3, 9.67], [7.43, 0.43, 8.32], [4.48, 9.55, 8.75], [8.97, 0.31, 4.61], [10.73, 3.14, 3.71], [1.78, 0.41, 10.11], [1.01, 0.96, 6.59], [3.57, 8.44, 0.98], [9.53, 3.39, 6.75], [5.97, 5.07, 5.13], [1.8, 4.44, 6.75], [7.45, 3.69, 9.38], [4.47, 5.01, 9.42]], "O": [[6.04, 10.8, 9.84], [8.81, 2.24, 10.15], [0.02, 7.11, 4.19], [5.45, 6.61, 6.26], [3.23, 1.18, 0.76], [2.23, 9.15, 10.12], [7.72, 7.19, 4.22], [5.5, 2.82, 9.28], [0.82, 5.97, 7.76], [7.84, 2.37, 7.59], [3.48, 0.58, 8.73], [1.87, 7.06, 1.29], [7.1, 7.58, 1.58], [1.66, 2.01, 3.27], [7.9, 4.34, 5.62], [0.48, 8.72, 6.78], [7.73, 7.28, 9.78], [3.25, 4.46, 0.4], [7.51, 1.85, 3.92], [8.89, 6.95, 7.02], [5.03, 9.47, 2.27], [5.05, 8.35, 10.37], [0.1, 10.4, 0.71], [0.48, 2.9, 7.75], [8.35, 4.71, 0.62], [0.22, 5.14, 10.66], [4.62, 0.79, 4.0], [10.83, 4.47, 5.42], [2.94, 5.64, 5.34], [0.91, 4.66, 2.4], [6.34, 9.06, 7.63], [2.47, 8.06, 4.56], [4.16, 6.75, 2.57], [7.21, 9.98, 4.34], [0.82, 2.13, 0.12], [5.8, 0.65, 6.74], [9.87, 7.19, 1.43], [8.61, 10.51, 6.69], [10.17, 9.63, 3.78], [2.21, 9.6, 2.22], [6.32, 5.2, 8.48], [2.97, 6.52, 9.56], [1.53, 10.55, 4.89], [3.43, 8.41, 7.33], [3.61, 3.85, 2.85], [4.92, 8.8, 5.0], [0.49, 0.17, 8.42], [10.21, 1.79, 5.41], [5.03, 3.29, 5.77], [9.25, 4.61, 8.58], [8.64, 10.16, 9.66], [6.16, 4.81, 3.1], [10.6, 7.86, 9.33], [9.24, 4.54, 3.06], [2.55, 2.29, 6.13], [9.83, 1.45, 2.59], [6.48, 1.94, 1.39], [5.69, 5.22, 0.37], [7.95, 10.14, 1.63], [3.22, 3.95, 8.19]]}}, "density": {"method": "The volume that VASP's r²SCAN+rVV10 gave after the learned potential's quench.", "known_error": "It was 4% from the measured density (root mean square) in 45 oxide glasses and dense films.", "g_per_cm3": 6.77}, "thermal_conductivity": {"method": "Calculated by the harmonic theory of Allen and Feldman, in r²SCAN+rVV10 without spin, by our plane-wave PAW DFT code. That relaxed the cell's atoms again at its volume, to 0.003 eV/Å, and found its force constants by perturbation theory, at 500 eV and Γ. They were interpolated to 4×4×4 wavevectors, with the long-ranged forces of the Born charges. A mode's diffusivity sums its couplings to the others by the heat flux, and we gave that sum's delta function a Gaussian's standard deviation of 1 meV, which is four spacings of the lower half of the modes. The modes have Bose–Einstein statistics, and the structure is frozen at every temperature. Anharmonicity, the long free paths of sound waves, any electrons' heat and a film's interfaces are left out.", "known_error": "It usually reads low, and it failed its check on films. For about 55 bulk oxide glasses at room temperature, it gave a median 0.8 of the measured value, and 0.65 to 1.1 for eight in ten. About a quarter of those were measured as diffusivities, which we multiplied by our own heat capacities. For 19 oxide and nitride films the median was 0.8 too, but that range was 0.5 to 1.6, and it predicted the changes between one laboratory's films no better than assuming none. In–Zn and In–Ga–Zn oxides read 0.45 to 0.75, and no oxide of Hf or Zr could be checked. Other temperatures are nearly unchecked, and the cold values can be much lower still, as Si₃N₄'s was at 100 K.", "at_300_k_w_per_m_k": 0.837, "along_x_y_and_z_at_300_k_w_per_m_k": [0.883, 0.848, 0.781], "by_temperature_w_per_m_k": {"100 K": 0.477, "150 K": 0.623, "200 K": 0.723, "250 K": 0.791, "300 K": 0.837, "400 K": 0.893, "500 K": 0.923, "600 K": 0.941}}, "dielectric_response": {"method": "Perturbation theory in r²SCAN+rVV10 by our DFT code, on a shifted 2×2×2 mesh, with the ions' part from the harmonic modes at Γ. One soft mode can dominate that part in a cell.", "known_error": "These weren't themselves checked against measurements. In 356 oxide cells both constants were a median 2% above those of a method in VASP, whose static constant erred by about 25% against measured oxides. That one was 1.6 to 1.8 times too high for five of nine films with much La or Zr, and only 0.4 to 0.6 of the four highest measured constants, those of Nb₂O₅, SrTa₂O₆, LaLuO₃ and a bismuth borate.", "electronic_dielectric_constant": 4.47, "static_dielectric_constant": 18.5, "mean_born_charges_e": {"Ga": 3.0, "In": 3.29, "O": -2.16}}, "notes_on_the_results": {"remarks": ["1 of the 6 melts showed Bragg peaks at first, and ended amorphous only when cooled again, faster."]}, "run_times": ["r²SCAN+rVV10 relaxation, perturbation theory with a field and Allen–Feldman sums in our DFT code (100 atoms): 671 s on 16 vCPUs (AMD EPYC)."]}